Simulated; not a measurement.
{"film": "amorphous In–Ga oxide (In:Ga = 3:1)", "defect": "one H in an oxygen vacancy", "method": "Plane-wave PAW DFT in VASP 6.6.1, with the potentials In_d, Ga_d_GW, Zn, O and H, at 450 eV, in a periodic amorphous cell of about 72 metal atoms, made self-consistent at the one k-point (¼, ¼, ¼). Each run begins with a rough one in PBEsol, which in a charged cell gives a BRMIX warning, as it starts from neutral atoms. Every run is a single point at a structure that r²SCAN relaxed in our DFT code, in a cell that a learned potential had quenched. A defect's structure is a minimum from a search about one site. It needn't be the lowest there, nor its charge the stable one. The cell has one defect for about 100 O, and a uniform background cancels any charge. Its O are matched to the perfect film's by the least movement, which also names any vacant site, and a distance from the defect is from the nearest of that site and its H. r²SCAN and LAK are meta-GGAs, and HSE06 is a screened hybrid. A shift is a core electron's binding energy, as XPS sees it, less its element's mean in the perfect cell. An initial-state shift has no hole, and is that of the depth of r²SCAN's 1s level, for the metals too. A shift with the hole comes from the cost in total energy of taking an electron from one atom's O 1s, In 3d, Ga 2p or Zn 2p shell and out of the cell, while the valence electrons relax, without spin, and the atoms and the other core electrons are held. That cost less the 1s level's depth is set against its mean over eight O, or two atoms of that metal, drawn at random from the perfect cell, and the difference is added to the initial-state shift. A defect's cell is aligned with the perfect one on the levels of the half of the atoms that lie furthest from the defect. The atoms described are any hydroxyl's O, the nearest metal to any H on metal and, where electrons are trapped, the nearby metal or pair of metals whose spheres gain most s electrons in r²SCAN. Beside an H, those must also match the metals that hold the electrons in our DFT code. If that leaves no O or no metal, the most changed one is added, which is that within 4 Å whose 1s level the defect moves most, up or down. In, Ga and Zn count as bonded to O within 2.65, 2.35 and 2.5 Å, and to H within 2.45, 2.2 and 2.25, and H to O within 1.3.", "film's_making": "The film is modelled by 8 cubic, periodic and stoichiometric cells of 180 atoms, with no surface and no hydrogen of their own. A learned potential cooled each from a melt, at 10 K/ps from 1,900 to 700 K, at no pressure. r²SCAN relaxed the cells to zero pressure, though a cube keeps a shear stress of about 1 GPa, and aged them: it put a vacancy (neutral, and +2) or a proton at each O, or a hydride beside each metal atom, relaxed, undid that and relaxed again, and kept any form that was over 0.04 eV lower with no O–O or metal–metal bond. A wider search can still find lower ones. A sputtered or ALD film isn't made so, and its structure may differ.", "known_errors": "An initial-state shift can have the wrong sign beside a defect: in our first 450 or so defects, r²SCAN's hole added 0.4 to 1.0 eV at a hydroxyl, and took 0.3 to 1.0 eV from a metal with trapped electrons, 0.2 ± 0.1 from a hydride's metal and 0.1 ± 0.2 from an O beside a vacancy. Beside a charged defect that was alone, with no free carriers, the shifts would be roughly 0.2 eV higher for each positive charge and lower for each negative one, which can be 100% of them, and that isn't added. The few drawn atoms leave the zero of the shifts with a hole unsure by about 0.04 eV, or 8% of a shift of 0.5 eV. In five defects' cells, a cutoff of 600 eV or four k-points moved r²SCAN's shifts by at most 0.01 eV, or 2% of their mean size. Between gases, such shifts were within about 5% of those of PySCF with all electrons, though each metal had only two or three gases. No larger cell was tried, and no second code has repeated a film.", "lab_check": "Against hydroxyls' measured O 1s shifts in eight crystalline hydroxides and oxyhydroxides, r²SCAN's were 14% (0.16 eV) off on average, mostly too small, which passes our bar of 25%. LAK's and HSE06's were 12% off. In amorphous InGaZnO₄, ZnGa₂O₄ and ZnAl₂O₄, seven separations of O 1s from a metal's line, less the same in that metal's own oxide, were 92% (0.23 eV) off in r²SCAN, which misses that bar, though the sources themselves scatter by 0.1 to 0.3 eV. The shifts of metal–metal bonds in GaSe and InSe had the right sign and were 33% too small, but are too few for a test. No shift at a vacancy or a hydride was checked.", "series": "XPS shifts: single H atoms in oxygen vacancies in amorphous In–Ga oxide (In:Ga = 3:1)", "cell": {"name": "cell 4, site 122", "atoms_with_no_defect": "In54 Ga18 O108", "side_Å": 13.26, "film's_density_g/cm³": 6.51}, "charge": "+1", "hydrogen_is": "H on metal", "metals_about_the_vacant_site_in_the_perfect_film": "In3Ga", "atoms_within_4_Å_of_the_defect_or_described_below,_by_their_numbers_in_this_cell,_xyz_in_Å": "the vacant site: -0.04 -0.30 -0.19; H 179: 0.00 0.00 0.00; Ga 65: 0.31 1.06 -1.20; In 37: 1.01 -0.36 1.72; O 109: -0.82 -2.52 -0.33; In 11: -2.40 -1.13 -0.49; O 146: -0.36 0.49 -2.79; O 157: -2.60 0.98 -0.09; O 126: 1.68 1.74 1.45; O 143: 2.13 1.06 -1.56; O 152: -0.08 2.80 -0.80; O 153: 2.73 -1.02 0.71; O 72: -0.70 0.32 2.99; Ga 69: -2.34 0.84 1.88; O 119: -2.47 -1.21 1.71; O 74: 2.08 -1.90 -2.19; O 162: 0.45 -2.26 2.46; In 45: 0.91 -3.37 -1.24; Ga 59: 3.35 0.22 -0.47; In 30: 0.96 -1.00 -3.63; O 147: -1.68 2.65 1.87; O 178: -2.72 -1.30 -2.55; In 22: -2.09 3.19 -0.10; In 36: 1.52 3.58 0.45; Ga 71: -1.26 -4.03 0.57", "atoms": [{"line": "O 1s of atom 153", "is": "the most changed O within 4 Å", "neighbours_(and_how_many_O_each_metal_has)": "Ga at 1.83 Å (4 O), In at 2.10 Å (5 O), In at 2.13 Å (5 O)", "from_the_defect_Å": 3.0, "in_the_perfect_film": "Ga at 1.86 Å (4 O), In at 2.20 Å (5 O), In at 2.20 Å (6 O), In at 2.25 Å (5 O)", "moved_from_there_Å": 0.15, "initial-state_shift_in_r²SCAN_eV": 0.01, "of_which_the_change_from_the_perfect_film_eV": -0.51, "shift_with_the_hole_eV": {"r²SCAN": 0.02, "LAK": 0.01, "HSE06": 0.03}}, {"line": "Ga 2p of atom 65", "is": "the nearest metal to an H on metal", "neighbours": "O at 1.82, 1.83 and 1.85 Å; H at 1.63 Å; nearest metal Ga at 3.23 Å", "from_the_defect_Å": 1.63, "in_the_perfect_film": "O at 1.82, 1.83, 1.85 and 1.85 Å; nearest metal Ga at 3.25 Å", "moved_from_there_Å": 0.21, "initial-state_shift_in_r²SCAN_eV": 0.58, "of_which_the_change_from_the_perfect_film_eV": 0.47, "shift_with_the_hole_eV": {"r²SCAN": 0.39, "LAK": 0.4, "HSE06": 0.39}}], "other_atoms_within_4_Å": {"columns": "the atom (and its neighbours), its distance from the defect in Å, its initial-state shift in r²SCAN, and the change in that from the perfect film, in eV", "rows": ["In 37 (5 O and 1 H, was 6 O) 2.03 0.34 0.26", "O 109 (In2Ga) 2.35 0.39 0.40", "In 11 (5 O, was 6 O) 2.52 0.04 0.32", "O 146 (In2Ga, was In3Ga) 2.74 0.36 0.08", "O 157 (In3Ga) 2.78 0.33 0.13", "O 126 (In3) 2.83 -0.06 -0.14", "O 143 (InGa2) 2.84 0.41 0.08", "O 152 (In2Ga2, was In2Ga) 2.92 0.59 0.27", "O 72 (In2Ga2) 3.09 0.75 0.03", "Ga 69 (5 O) 3.11 0.19 -0.01", "O 119 (In3Ga) 3.21 0.05 0.03", "O 74 (In3) 3.32 0.24 0.13", "O 162 (In3) 3.33 -0.24 0.01", "In 45 (6 O, was 5 O) 3.38 0.04 0.07", "Ga 59 (4 O) 3.39 0.02 -0.24", "In 30 (4 O, was 5 O) 3.65 0.45 -0.02", "O 147 (In2Ga) 3.65 -0.29 0.03", "O 178 (In4) 3.71 -0.16 0.15", "In 22 (6 O) 3.81 -0.11 0.07", "In 36 (5 O) 3.92 0.33 0.16", "Ga 71 (4 O) 3.99 0.47 0.40"]}, "initial-state_shifts_in_r²SCAN_of_the_cell's_107_O": {"mean_change_from_the_perfect_film_of_the_13_within_4_Å_eV": 0.05, "greatest_eV": {"here": 0.77, "at_the_same_sites_in_the_perfect_film": 0.73}, "number_over_+0.8_eV": {"here": 0, "at_the_same_sites_in_the_perfect_film": 0}}, "rough_addition_to_the_shifts_beside_the_defect_if_it_were_alone,_with_no_background_or_free_carriers,_as_a_point_charge_in_the_film's_calculated_static_permittivity_eV": 0.17, "mean_seconds_for_one_hole_on_16_vCPUs,_with_the_last_two_starting_from_r²SCAN's_orbitals": {"the start in PBEsol": 230, "r²SCAN": 358, "LAK": 444, "HSE06": 2120}, "run_times": ["r²SCAN ground state, with core levels and field gradients, in VASP, 2 runs (180 atoms): 536 to 552 s each on 16 vCPUs (AMD EPYC, Intel Xeon).", "single points with a core hole in r²SCAN, then LAK, then HSE06, in VASP, 2 runs (180 atoms): 2,598 to 3,711 s each on 16 vCPUs (AMD EPYC, Intel Xeon).", "LAK ground state, with core levels and field gradients, in VASP (180 atoms): 570 s on 16 vCPUs (AMD EPYC).", "HSE06 ground state, with core levels and field gradients, in VASP (180 atoms): 2,394 s on 16 vCPUs (Intel Xeon)."]}